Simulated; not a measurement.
{"material": "amorphous SiO₂/largely crystalline HfO₂ with an oxide layer of 75% Pb and 25% Ce", "family": "dipole layers between amorphous silica and largely crystalline hafnia", "design": {"dopant": "Pb", "codopant": "Ce", "share": 25}, "added_cations_1e14_per_cm2": {"Ce": 1.81, "Pb": 5.44}, "method": "Learned potentials made this structure. NEP89 quenched the two films, and PET-MAD relaxed them, and then, with every mass set to 25 u, melted the middle of the stack at 5000 K, held it at 3200 K for 4.5 ps, cooled it to 1400 K in 9 ps and then to 100 K, and relaxed it. r²SCAN at 500 eV (PAW, Γ point, dipole correction) then relaxed it for up to 12 steps, towards 0.12 eV/Å. Atoms tagged 0 stayed where the potentials put them, and those tagged 2 moved as one body. The undoped stacks' and crystalline oxides' values were calculated beforehand in the DFT code, with the same PAW files. A threshold shift is the vacuum step of a blank, which is the same stack with a layer of HfO₂, less this stack's.", "check_against_measurements": "This method missed its check: for six elements, differences between mean shifts were 0.32 V off, where 0.25 was allowed and predicting no change gives 0.44. That supports a large change's direction, and not its size. The other quantities are unchecked. No measured shift was compared for Ce. No measured shift was compared for Pb.", "limits": "There is no silicon channel, gate metal or fixed charge, and the layer was put at the interface by hand. The potentials have no explicit long-range electrostatics. PET-MAD's energies favour large dipoles more than r²SCAN's do, so it probably exaggerates differences between layers. The slab's free faces can set its gap. The melt's height is fixed by an assumed volume for each oxide, which the added thickness mostly repeats.", "note": "This is one small glass. Its step scatters from glass to glass by 0.6 to 1.2 V, depending on the layer, so only the mean of many is a prediction. A state's shares are as the DFT code divides it among the atoms, and another division would give other shares.", "zero_of_the_shifts": "The blank only adds HfO₂ to HfO₂, which should shift nothing, yet its vacuum step lies 0.26 ± 0.05 V from that of the stack with no layer, for an unknown cause. So the zero of these shifts is unsure by about that much, and those from the blank were mostly more negative than the measured ones.", "threshold_shift_of_all_cells_V": {"mean": -0.707, "standard_error": 0.065, "cells": 122, "mean_from_the_stack_with_no_layer": -0.448}, "r2SCAN": {"vacuum_step_hafnia_less_silica_eV": -1.416, "slab_gap_eV": 1.122, "highest_filled_state_shares": {"O": 0.75, "Si": 0.02, "Hf": 0.02, "Pb": 0.2, "Ce": 0.01}, "lowest_empty_state_shares": {"O": 0.03, "Si": 0.0, "Hf": 0.0, "Pb": 0.0, "Ce": 0.97}, "threshold_shift_V": -0.264, "largest_force_left_eV_per_angstrom": 0.175, "dopants": {"Ce": {"effective_coordination_number": 5.77, "oxygen_bond_angstrom": 2.276, "share_of_its_oxygens_on_Si": 0.36, "share_of_its_oxygens_on_Hf": 0.64}, "Pb": {"effective_coordination_number": 2.99, "oxygen_bond_angstrom": 2.301, "share_of_its_oxygens_on_Si": 0.65, "share_of_its_oxygens_on_Hf": 0.47}}, "Si_O_Si_bridges": 38, "oxygens_on_one_Si": 19, "O_O_bonds": 0}, "structure_from_the_learned_potentials": {"cell_angstrom": [10.5, 10.5, 30.0], "elements": "O O Si O O Si O Si Si O O O Si O O O O O O O O O O Si O O O O O Si Si O Si Si O O O O Si O O O O Si Si O Si Si Si O O Si Si O Si O O O Si O O O Si O Si O O Si O O O Si O O Hf O O O Hf O Hf O O O O O O Hf O O Hf O O O O O Hf O Hf O Hf O Hf O Hf Hf O Hf Hf Hf O Hf O O Hf O O Hf O Hf O Hf O O O O O O O O Hf Hf O Hf O O O O Hf O Hf O O O Pb O Pb O O Pb O O Pb Ce Ce O O Pb O Pb O O", "tags": "101110010000011110111100011001100101111000100010100000101101001000011010121221211211122112111121122211222212222121212122112212211112111222211212111111111111111111", "positions_angstrom": [[7.06, 8.175, 11.786], [4.267, 9.809, 8.971], [1.838, 1.135, 11.786], [2.567, 1.992, 12.98], [0.278, 1.184, 11.492], [1.011, 0.326, 6.924], [6.202, 9.382, 7.051], [9.281, 0.649, 11.993], [4.406, 6.244, 7.392], [1.91, 1.123, 5.822], [3.037, 5.492, 7.783], [6.726, 3.792, 5.363], [10.164, 8.204, 6.811], [1.126, 6.425, 10.117], [4.92, 0.56, 13.241], [9.052, 8.566, 16.903], [8.21, 1.944, 11.791], [7.624, 4.59, 7.781], [2.215, 8.933, 10.547], [1.06, 9.604, 15.981], [6.592, 3.64, 16.834], [2.683, 0.968, 10.41], [8.337, 10.475, 8.041], [10.288, 6.881, 9.352], [7.386, 8.302, 9.09], [1.904, 3.968, 9.527], [8.847, 9.898, 11.001], [5.408, 3.419, 7.645], [9.9, 5.67, 8.346], [2.127, 8.595, 12.182], [2.571, 10.012, 16.485], [10.489, 1.35, 7.629], [3.357, 1.663, 6.349], [1.398, 4.924, 10.765], [8.288, 2.269, 6.709], [2.485, 5.05, 11.923], [6.07, 0.911, 17.183], [3.398, 7.818, 12.77], [8.113, 8.437, 10.62], [9.252, 4.658, 5.859], [2.946, 2.609, 7.63], [0.332, 9.541, 6.198], [9.499, 0.294, 13.555], [2.288, 4.052, 7.958], [7.985, 3.82, 6.391], [8.599, 2.178, 9.345], [7.335, 2.169, 10.361], [4.647, 9.438, 7.43], [2.722, 10.091, 9.515], [0.233, 6.815, 6.176], [1.908, 10.267, 8.148], [6.268, 4.406, 8.634], [8.918, 1.454, 7.948], [4.84, 5.424, 6.027], [7.131, 2.158, 17.186], [10.433, 8.205, 8.425], [0.773, 8.123, 12.904], [6.635, 3.691, 10.08], [7.622, 9.087, 7.704], [9.203, 7.216, 10.524], [4.16, 0.255, 6.577], [5.475, 5.844, 8.601], [3.426, 0.706, 13.67], [4.175, 7.852, 7.183], [10.364, 5.351, 6.814], [8.543, 8.26, 6.652], [1.026, 4.237, 6.957], [9.41, 5.293, 15.517], [2.819, 0.627, 17.652], [4.233, 2.712, 5.433], [6.27, 1.03, 10.206], [5.255, 3.833, 6.048], [5.542, 7.777, 20.86], [6.647, 0.839, 24.577], [9.389, 4.38, 18.952], [6.65, 4.338, 24.587], [1.396, 0.837, 24.577], [0.206, 0.878, 21.022], [2.691, 9.579, 24.208], [0.193, 5.932, 18.971], [6.738, 6.022, 20.394], [9.417, 2.586, 22.818], [7.989, 0.888, 20.828], [8.093, 9.86, 18.806], [9.554, 4.169, 14.313], [9.088, 7.838, 24.629], [6.695, 6.085, 22.625], [6.606, 2.644, 20.5], [5.442, 5.93, 18.721], [6.692, 9.588, 22.62], [1.572, 5.971, 20.439], [5.059, 5.943, 15.585], [10.432, 6.544, 15.248], [5.062, 2.543, 19.142], [6.696, 2.595, 22.623], [5.585, 9.599, 18.881], [1.412, 2.656, 20.55], [1.444, 6.083, 22.625], [2.694, 2.582, 24.211], [6.648, 7.84, 24.578], [6.824, 9.551, 20.516], [8.062, 7.818, 20.522], [7.943, 9.585, 24.204], [4.164, 9.581, 22.818], [0.03, 0.836, 23.104], [7.944, 2.584, 24.208], [3.15, 0.34, 15.177], [7.944, 6.085, 24.21], [2.692, 6.08, 24.213], [0.029, 7.835, 23.104], [3.837, 7.832, 24.635], [6.505, 5.714, 16.818], [3.842, 4.331, 24.637], [0.21, 9.833, 19.028], [5.278, 7.833, 23.107], [0.647, 7.861, 20.867], [4.166, 6.083, 22.824], [4.376, 7.891, 18.541], [1.396, 7.832, 24.58], [0.033, 4.336, 23.108], [0.037, 2.579, 19.008], [7.146, 9.57, 16.901], [9.088, 0.833, 24.628], [9.415, 9.587, 22.812], [5.567, 4.382, 21.042], [3.836, 0.827, 24.631], [1.446, 2.592, 22.624], [6.186, 7.857, 17.16], [0.199, 4.353, 20.982], [5.468, 0.742, 20.951], [4.257, 0.673, 19.074], [5.283, 4.335, 23.111], [7.933, 6.005, 15.43], [1.577, 9.748, 20.495], [8.033, 5.984, 18.584], [4.169, 2.585, 22.824], [1.442, 9.583, 22.621], [9.092, 4.334, 24.631], [5.278, 0.833, 23.105], [3.268, 9.229, 19.688], [9.354, 0.893, 19.409], [1.399, 4.335, 24.586], [3.46, 8.707, 16.918], [9.416, 6.085, 22.821], [8.698, 4.743, 12.252], [2.312, 10.235, 12.686], [5.391, 9.86, 11.357], [10.498, 4.32, 11.298], [9.585, 4.409, 16.888], [5.897, 7.679, 14.165], [2.63, 4.16, 20.134], [7.984, 4.255, 20.438], [10.146, 2.083, 15.256], [9.486, 7.871, 18.888], [9.9, 8.683, 14.856], [7.865, 2.364, 18.7], [2.691, 1.118, 20.354], [3.834, 4.297, 18.244], [8.365, 1.426, 16.379], [2.444, 6.001, 13.855], [7.515, 9.158, 14.986], [2.919, 6.636, 19.174]]}, "structure_after_r2SCAN": {"cell_angstrom": [10.5, 10.5, 30.0], "elements": "O O Si O O Si O Si Si O O O Si O O O O O O O O O O Si O O O O O Si Si O Si Si O O O O Si O O O O Si Si O Si Si Si O O Si Si O Si O O O Si O O O Si O Si O O Si O O O Si O O Hf O O O Hf O Hf O O O O O O Hf O O Hf O O O O O Hf O Hf O Hf O Hf O Hf Hf O Hf Hf Hf O Hf O O Hf O O Hf O Hf O Hf O O O O O O O O Hf Hf O Hf O O O O Hf O Hf O O O Pb O Pb O O Pb O O Pb Ce Ce O O Pb O Pb O O", "tags": "101110010000011110111100011001100101111000100010100000101101001000011010121221211211122112111121122211222212222121212122112212211112111222211212111111111111111111", "positions_angstrom": [[7.164, 7.954, 11.8], [4.267, 9.809, 8.971], [1.627, 1.22, 11.636], [2.212, 2.14, 12.849], [0.068, 1.169, 11.337], [1.011, 0.326, 6.924], [6.202, 9.382, 7.051], [9.094, 0.676, 11.879], [4.406, 6.244, 7.392], [1.91, 1.123, 5.822], [3.037, 5.492, 7.783], [6.726, 3.792, 5.363], [10.164, 8.204, 6.811], [1.116, 6.412, 10.128], [4.596, 0.92, 13.144], [8.2, 8.582, 16.254], [8.054, 1.971, 11.724], [7.624, 4.59, 7.781], [2.212, 8.943, 10.524], [0.351, 9.678, 15.421], [5.899, 3.594, 16.185], [2.577, 1.011, 10.338], [8.337, 10.475, 8.041], [10.288, 6.881, 9.352], [7.386, 8.302, 9.09], [1.915, 3.966, 9.527], [8.632, 9.913, 10.935], [5.408, 3.419, 7.645], [9.9, 5.67, 8.346], [1.854, 8.697, 12.143], [1.793, 10.036, 16.081], [10.489, 1.35, 7.629], [3.357, 1.663, 6.349], [1.618, 4.971, 10.794], [8.288, 2.269, 6.709], [2.868, 5.225, 11.755], [5.463, 0.864, 16.362], [2.968, 7.892, 12.944], [8.076, 8.381, 10.59], [9.252, 4.658, 5.859], [2.946, 2.609, 7.63], [0.332, 9.541, 6.198], [9.136, 0.345, 13.446], [2.288, 4.052, 7.958], [7.985, 3.82, 6.391], [8.599, 2.178, 9.345], [7.262, 2.208, 10.286], [4.647, 9.438, 7.43], [2.72, 10.099, 9.505], [0.233, 6.815, 6.176], [1.908, 10.267, 8.148], [6.268, 4.406, 8.634], [8.918, 1.454, 7.948], [4.84, 5.424, 6.027], [6.428, 2.133, 16.611], [10.433, 8.205, 8.425], [0.336, 8.412, 12.573], [6.612, 3.725, 10.07], [7.622, 9.087, 7.704], [9.211, 7.211, 10.497], [4.16, 0.255, 6.577], [5.475, 5.844, 8.601], [3.094, 0.896, 13.565], [4.175, 7.852, 7.183], [10.364, 5.351, 6.814], [8.543, 8.26, 6.652], [1.026, 4.237, 6.957], [8.61, 5.246, 15.069], [1.77, 0.638, 17.279], [4.233, 2.712, 5.433], [6.156, 1.11, 10.108], [5.255, 3.833, 6.048], [4.505, 7.752, 20.208], [5.592, 0.831, 24.002], [8.438, 4.361, 18.514], [5.595, 4.33, 24.011], [0.341, 0.829, 24.002], [-0.865, 0.86, 20.415], [1.637, 9.571, 23.633], [-0.781, 5.954, 18.441], [5.754, 5.977, 19.847], [8.362, 2.579, 22.242], [6.973, 0.848, 20.163], [7.122, 9.76, 18.203], [8.853, 4.04, 13.979], [8.034, 7.831, 24.054], [5.64, 6.077, 22.05], [5.588, 2.63, 19.926], [4.486, 5.83, 18.166], [5.637, 9.581, 22.044], [0.585, 5.968, 19.886], [4.186, 5.76, 15.056], [9.603, 6.498, 14.714], [4.074, 2.468, 18.528], [5.641, 2.587, 22.048], [4.584, 9.696, 18.346], [0.38, 2.619, 19.994], [0.389, 6.075, 22.05], [1.639, 2.575, 23.636], [5.593, 7.832, 24.003], [5.865, 9.56, 19.922], [7.04, 7.8, 19.959], [6.888, 9.577, 23.628], [3.109, 9.573, 22.242], [-1.025, 0.829, 22.528], [6.89, 2.577, 23.632], [2.702, 0.404, 15.006], [6.889, 6.078, 23.635], [1.638, 6.073, 23.637], [-1.026, 7.828, 22.529], [2.782, 7.825, 24.06], [5.622, 5.643, 16.322], [2.787, 4.323, 24.062], [-0.778, 9.799, 18.418], [4.223, 7.825, 22.532], [-0.392, 7.848, 20.294], [3.112, 6.075, 22.249], [3.479, 7.864, 18.153], [0.341, 7.825, 24.005], [-1.022, 4.328, 22.532], [-0.928, 2.566, 18.426], [6.257, 9.458, 16.214], [8.034, 0.825, 24.053], [8.36, 9.579, 22.236], [4.525, 4.359, 20.456], [2.782, 0.82, 24.055], [0.392, 2.585, 22.049], [5.315, 7.786, 16.709], [-0.838, 4.333, 20.398], [4.456, 0.764, 20.437], [3.187, 0.64, 18.72], [4.228, 4.327, 22.536], [7.113, 5.922, 14.965], [0.522, 9.722, 19.942], [7.078, 5.927, 18.064], [3.114, 2.578, 22.248], [0.387, 9.576, 22.046], [8.037, 4.326, 24.056], [4.223, 0.825, 22.53], [2.266, 9.196, 19.254], [8.354, 0.867, 18.702], [0.344, 4.328, 24.01], [2.572, 8.698, 16.552], [8.362, 6.078, 22.246], [8.821, 4.748, 11.856], [2.102, 10.35, 12.563], [5.441, 10.144, 11.552], [10.883, 4.329, 11.639], [8.791, 4.429, 16.466], [5.581, 7.211, 13.334], [1.593, 4.123, 19.562], [6.978, 4.257, 19.963], [9.695, 2.165, 15.177], [8.487, 7.851, 18.302], [9.285, 8.655, 14.301], [6.874, 2.433, 18.209], [1.658, 1.075, 19.981], [2.839, 4.264, 17.704], [7.901, 1.428, 16.244], [2.259, 5.831, 13.799], [6.568, 9.065, 14.301], [1.981, 6.609, 18.688]]}, "run_times": ["melt and quench of 2 cells with the learned potential PET-MAD, 64 runs (162 atoms): 2,190 to 7,304 s each on 4 vCPUs (AMD EPYC, Intel Xeon).", "r²SCAN relaxation, 128 runs (162 atoms): 320 to 14,587 s each on 16 vCPUs (AMD EPYC, Intel Xeon).", "HSE06 single point, 3 runs (162 atoms): 591 to 923 s each on 16 vCPUs (AMD EPYC)."]}